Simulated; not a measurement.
{"formula": "YZr2N3", "space_group": "I4/mmm", "property": "optical response and colour of a metal", "method": {"name": "r²SCAN", "program": "dft", "known_error": "In our tests on 21 metals, its reflectance near 633 nm missed the measured one by 4 percentage points in the median, but by 19 to 28 in copper, TiN and AuAl₂, and in an earlier test by 38 in VN."}, "notes": ["The spectrum is that of independent particles, without local fields or spin–orbit coupling. The free electrons' damping isn't calculated, but taken as 0.1 eV. The transitions between bands are smeared by 0.1 eV, and their lifetimes, which would smooth peaks and dips, are left out.", "A reflectance is a flat surface's at normal incidence, and the colour is that of its mirror reflection in daylight. They and ε are means over polarisations. The film is free-standing and has that mean ε, and the sunlight is AM1.5G. The sphere is far smaller than the wavelength, and a value for a range is a mean over photon energy. The dip is the lowest clear local minimum from 390 to 750 nm, and its place is only rough.", "The lowest plasmon is taken as the first energy at which ε₁ rises through zero with an ε₂ under 2, or under 5 if that zero is sharp. The strongest peak of energy loss can lie far higher."], "values": {"unscreened_plasma_energy_of_free_electrons_eV": 6.29, "least_unscreened_plasma_energy_over_polarisations_eV": 5.33, "polarisation_of_plasmon_and_onset": "across c", "lowest_plasmon_eV": 2.56, "interband_onset_eV": null, "width_of_clear_window_above_plasmon_eV": 0.17, "reflectance_percent": {"450 nm": 9, "550 nm": 78, "633 nm": 87, "650 nm": 88}, "permittivity_at_633_nm": {"ε1": -7.2, "ε2": 1.7}, "dip_in_reflectance": {"wavelength_nm": 460, "reflectance_percent": 8}, "interband_ε2": {"0.5 eV": 65, "0.75 eV": 15, "1 eV": 6.4, "1.25 eV": 2.5, "1.5 eV": 3.0, "2 eV": 1.1, "3 eV": 2.0, "5 eV": 5.4}, "plasmonic_quality_−ε1/ε2_at_633_nm": 4.2, "colour_CIELAB": {"L*": 88, "a*": -7, "b*": 79, "C*": 79}, "sunlight_absorbed_by_an_opaque_piece_percent": 26, "daylight_through_a_10_nm_film_percent": 83, "width_of_hyperbolic_range_eV": 0.0, "absorption_of_a_small_sphere_in_water_um2_per_um3": {"400 to 700 nm": 49, "700 to 1350 nm": 2.6}, "mean_interband_ε2_from_800_to_2500_nm": 12}, "structure": {"cell": {"a": 3.313, "c": 13.997}, "sites": [["Y", "2a", 0, 0, 0], ["Zr", "4e", 0, 0, 0.332], ["N", "2b", 0, 0, 0.5], ["N", "4e", 0, 0, 0.1712]], "relaxed_in": "r²SCAN", "starting_structure": "a calculated one from the Alexandria database"}, "ground_state": {"method": "r²SCAN", "program": "dft", "energy_above_hull_meV_per_atom": 46, "magnetic_order": "none"}, "notes_on_the_results": {"notes": ["The free electrons' plasma energy is 6.29 eV (6.7 across c and 5.3 along c). The plasmon is given for light polarised across c, where the crystal conducts best. With the transitions between bands, the lowest plasmon lies at 2.56 eV, where that polarisation's ε₁ rises through zero and ε₂, with the free electrons' part, is 0.85. By axis, the lowest plasmons are: 2.56 eV across c and 2.58 eV along c.", "For light polarised across c, the ε₂ of the transitions between bands is already over 1 at 0.3 eV, the lowest energy that is looked at, so no onset is given. But it falls under 1 higher up. Counting only energies below 5 eV, it stays there longest from 1.37 eV, and that stretch ends at 2.73 eV. It stays under 1 from the plasmon up to 2.73 eV, which is a clear window of 0.17 eV.", "At 633 nm, by axis, ε is −6.7 + 0.99i across c and −8.3 + 3.1i along c. Depending on the polarisation, it reflects 91% across c and 80% along c, a contrast of 10 points by the unrounded values.", "Between 0.5 and 5 eV, a small sphere of it in water absorbs with its most prominent peak at 2.20 eV, where its cross-section for each volume is 217 μm² per μm³ and ε is −3.5 + 0.85i for the polarisation that absorbs most. The sphere's plasmon needs ε₁ near −3.5 and a small ε₂."]}, "run_times": {"this_property": ["r²SCAN single point with independent-particle optics (6 atoms, 800 k-points, 40 empty bands): 11 min on 4 vCPUs (AMD EPYC)."]}}